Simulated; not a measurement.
{"formula": "LaAlO3", "space_group": "R-3c", "property": "point defect", "of": {"defect": "Al vacancy"}, "method": {"name": "HSE06 supercell at one k-point, with the atoms relaxed from where r²SCAN left them after a search in PBEsol, and corrected for its size, with r²SCAN's changes of energy in a larger supercell of 200 atoms", "program": "VASP 6.6.1, with our DFT code for the band gap and the permittivities, and pydefect 0.10.1 for the correction", "known_error": "This sort of defect wasn't checked systematically, but donors' levels deeper than 0.1 eV were 0.3 eV from measured ones on average, and anion vacancies' 0.5 eV; it binds localised holes less deeply than our study in r²SCAN, by up to 2 eV in the widest gaps; those tests had no larger supercell and no relaxation in the hybrid."}, "notes": ["Charges from +3 to −3 were calculated, in a supercell of 80 atoms whose images lie 10.7 Å apart. There, at one mean-value k-point, away from Γ, VASP relaxed 50 defect structures with PBEsol, and then, with r²SCAN, the best at each charge that the defect held. A relaxation stops, often at its first step in the second functional, once it is predicted to gain under 4 meV more in the first or 8 meV in the second, and that gain is counted. One that runs out of steps may have up to 50 meV left. The size correction (after Kumagai and Oba) uses a static permittivity of 26 to 29 by axis.", "At a charge of −1 or above, the vacancy's holes can bond the anions around it in many ways. So further starting structures brought those anions together, or moved one towards the empty site. The most promising new structures, if any, were also relaxed in r²SCAN, and count where it finds them clearly lower. A still lower one isn't ruled out. Much of the conduction-band bottom lies on La, whose 4f levels r²SCAN misplaces, so the defect's levels are less sure than usual.", "Only the nearest neighbours are listed, so longer bonds may be left out.", "The remaining notes are on the crystal's structure and ground state.", "The gap in r²SCAN is typically 20 to 30% too narrow, by our tests."], "values": {"host_band_gap_eV": 5.43, "stable_charges": [3, 1, -3], "transition_levels": [{"charges": "+3/+1", "above_valence_band_eV": 0.61, "below_conduction_band_eV": 4.82}, {"charges": "+1/-3", "above_valence_band_eV": 1.14, "below_conduction_band_eV": 4.3}]}, "structure": {"cell": {"a": 5.368, "c": 13.11}, "sites": [["La", "6a", 0, 0, 0.25], ["Al", "6b", 0, 0, 0], ["O", "18e", 0.4704, 0, 0.25]], "relaxed_in": "r²SCAN", "starting_structure": "a measured one from the Crystallography Open Database"}, "ground_state": {"method": "r²SCAN", "program": "our DFT code", "energy_above_hull_meV_per_atom": 0, "magnetic_order": "none"}, "notes_on_the_results": {"notes": ["VASP then relaxed the perfect cell and eight of the defect's structures in HSE06, on the same lattice. The perfect cell's atoms moved by up to 0.03 Å, which gained 0.05 eV, and the defect's structures were given the same moves beforehand. The valence-band top is the perfect cell's highest level, moved by r²SCAN's step from its k-point to the true top. The gap of 5.43 eV is HSE06's by our DFT code on r²SCAN's structure, plus the 0.12 eV by which relaxing widened it at the cell's k-point.", "With r²SCAN, VASP also relaxed the states that are stable or nearly so in a larger supercell, of 200 atoms whose images lie 14.2 Å apart, and corrected them likewise. That changed their energies by +0.06 eV at +3, 0.00 eV at +2, −0.04 eV at +1, −0.01 eV at 0, 0.00 eV at −1, +0.13 eV at −2 and 0.00 eV at −3. HSE06 wasn't run in that cell, and its energies at those charges are given the same changes. A still larger cell might move a level by up to as much again, either way.", "As the Fermi level rises through the gap, the defect's charge goes from +3 to +1, then −3. (+3/+1) lies 0.61 eV above the valence-band top and 4.82 eV below the conduction-band bottom. It takes more than one electron at once (negative U), and there the charge +2 lies 0.14 eV higher. (+1/−3) lies 1.14 eV above the valence-band top and 4.30 eV below the conduction-band bottom. It takes more than one electron at once (negative U), and there the charge 0 lies 0.27 eV higher, −1 lies 0.23 eV higher and −2 lies 0.33 eV higher.", "Counting from the valence-band top, the study from r²SCAN's energies, in HSE06's gap of 5.31 eV on r²SCAN's structure, has (+3/+1) at 0.47 eV; (+1/−2) at 1.04 eV; (−2/−3) at 1.14 eV. That study's energy at a charge of −2 isn't plain r²SCAN's, whose self-interaction tends to spread a carrier. The trapped hole's energy is taken from its orbital, as calculated in the same structure without that carrier.", "At a charge of −3, its 6 nearest O (at first 1.91 Å away) move about 0.15 Å outwards. At a charge of +1, one O atom nearby moves 1.5 Å, and then has 2 O at 1.42 Å. At a charge of +3, one O atom nearby moves 1.2 Å, and then has 1 O at 1.45 Å, while 2 other O atoms move 1.2 Å, and 6 atoms have between them formed 3 O–O bonds of 1.46 Å.", "At a charge of −1 it can rearrange, but the best such structure that was found misses being stable by 0.23 eV where it comes nearest: one O atom nearby moves 1.0 Å, and then has 1 O at 1.46 Å.", "The defect's own relaxation in HSE06 gained 0.08 eV at +3, 0.19 eV at +2, 0.09 eV at +1, 0.13 eV at 0, 0.05 eV at −1, 0.03 eV at −2 and 0.01 eV at −3. With self-interaction taken out, the study in r²SCAN traps a hole 1.14 eV from the valence-band top, at a charge of −2. Methods can differ by half an eV or more on such a carrier, even on one structure.", "The following capture's numbers are only for information, and aren't settled, since one of its two states isn't counted as stable. At a charge of +1 the defect can capture an electron from the conduction-band bottom, which frees 4.03 eV. The atoms then rearrange, by 12.0 amu^½ Å in mass-weighted distance, and give 3.84 eV to phonons, so the emission peaks at 0.19 eV. Of that relaxation, 0.38 eV is the correction for the cell's size, mostly for the ions' polarisation beyond it. The motion and its forces are only those within the cell. An atom moves by 1.5 Å or more, so that distance is too long if a like site lies nearer. By the forces that set off that motion, the phonons' mean energy is 47 meV, and so the Huang–Rhys factor is 82. That makes the band 1.00 eV wide at half its height in the cold, and 1.18 eV at 300 K. The two states' parabolas cross 0.00 eV up, which is the classical barrier to capture without light. Any error in HSE06's gap passes into these energies. This capture is at the level (+1/0), 1.40 eV above the valence-band top and 4.03 eV below the conduction-band bottom. That isn't among the levels above, since the state at a charge of 0 misses being stable by 0.27 eV where it comes nearest. In that state, with one unpaired electron and 87% of the atoms' spin on two O, its 6 nearest O (at first 1.91 Å away) move by up to 0.2 Å outwards and 0.5 Å inwards, and two O have formed a bond of 1.32 Å.", "In the study in r²SCAN, the last hole at a charge of +3 is bound hardly more deeply, if at all, than one that traps itself in the perfect crystal, which gains at least 0.34 eV with its self-interaction avoided. So it may belong or pass to the host, and that charge may not be stable. HSE06 often makes so wide a gap too narrow, by a few tenths of an eV or, in the widest, by over 2 eV, so levels may lie further from one edge or both than is given, and one just inside the true gap may be missed."]}, "run_times": {"this_property": ["Our DFT code, r²SCAN single point (10 atoms, 108 k-points): 4 s on 4 vCPUs (AMD EPYC).", "Our DFT code, HSE06 single point with band energies (10 atoms, 4×4×4 k-mesh, bands at 1 k-point): 13 s on 16 vCPUs (AMD EPYC).", "Our DFT code, r²SCAN single point with band energies (10 atoms, 6×6×6 k-mesh, bands at 4 k-points): 5 s on 4 vCPUs (AMD EPYC).", "Our DFT code, r²SCAN DFPT Γ-point phonons, permittivity and Born charges with their ground state (10 atoms, 108 k-points, further k-points of its own for the field's response): 20 s on 16 vCPUs (Intel Xeon).", "pydefect, finite-size charge corrections, 73 runs: 2 to 4 s each on 4 vCPUs, summing to 2.8 min.", "Its runs, timed or not, include those on the perfect crystal, and the semilocal search for the defect's structures."]}}